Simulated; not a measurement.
{"property": "adsorption energy", "adsorbate": "NF3", "adsorbate_name": "nitrogen trifluoride", "adsorbate_formula": "F3N", "surface": "a free monolayer of WSe₂", "series": ["Adsorption of fluorinating gases on a free monolayer of WSe₂, changing the gas", "Adsorption of the compounds MF3 on a free monolayer of WSe₂, changing the central atom M", "Adsorption of NF3 on layered materials, changing the material"], "definition": "The energy of the slab with one adsorbate, less those of the relaxed clean slab and the free adsorbate, so that a negative one means binding. It has no zero-point, thermal or spin–orbit term.", "method": "Plane-wave PAW DFT, with a dipole correction and Gaussian smearing of 0.01 eV, extrapolated to none. r²SCAN+rVV10 relaxed the slabs at a cutoff of 570 eV with a shifted 2×2 mesh. rev-vdW-DF2, RPBE-D3, HSE06-D3 and ωB97M-V are self-consistent single points on those structures, at 510 eV (570 for ωB97M-V). D3 is the dftd3 library's, with zero damping for RPBE and Becke–Johnson damping for HSE06. The free adsorbate is in a box, at Γ. The DFT code's cutoffs are the middle of a smooth edge, and its single points have its search for lower electronic states. The slab's runs have no spin, and that with the adsorbate was tested for a magnetic state.", "slab": "The sheet has the bulk crystal's lattice, and one atom is held so that it can't drift. Its cell has 32 Se and 16 W, and one adsorbate on one side, which is 0.66 per nm².", "search": "The learned potential PET-MAD with D3 and another learned potential proposed poses from 208 starts and 48 further moves. DFT took a few steps in 10 trials, and went on to relax 4. The search was for the whole molecule, and didn't look for its reactions, whose products may lie much lower. Starts were put in contact, so a barrier may lie between the gas and a structure here.", "known_errors": "Against 9 measured energies of hydrocarbons, N₂ and CO on graphite or graphene, r²SCAN+rVV10 passed our check. It missed them by 0.01 eV on average (3% of their mean), and changes between like cases by 0.02 eV (7%). The other methods' errors in the energies were 6% in rev-vdW-DF2 and 6% in RPBE-D3. None of those adsorbates had F, so this case counts as unchecked. In 76 adsorptions of molecules on silicon and, less often, its oxide and nitride, mostly weak ones, the mean differences from our values corrected to CCSD(T) were 8% (0.05 eV) for r²SCAN+rVV10, 10% for rev-vdW-DF2, 12% for ωB97M-V, 15% for RPBE-D3 and 17% for HSE06-D3. In 70 random cases, two searches that were at least as thorough as this one differed by over 0.05 eV in five (by up to 1.2 eV, or about 50%), and in a sixth only one of them found a minimum with the molecule whole. So a lower structure is missed in a few per cent or more. In 25 cases, 1.3 to 2 times the area moved the energy by 0.02 eV on average (1%), and 0.19 at most. In 27 cases on nine crystalline faces, a slab half as thick again moved it by 0.01 eV on average (1%) and 0.08 at most, but on rutile TiO₂(110) the thickness moved it by up to 0.3 eV (12%).", "adsorption_energy_eV": {"r²SCAN+rVV10": -0.18, "rev-vdW-DF2": -0.14, "RPBE-D3": -0.12, "HSE06-D3": -0.17, "ωB97M-V": -0.19}, "agreement": "The 5 functionals agree on the sign. They span 0.07 eV, or 39% of r²SCAN+rVV10's value.", "in_r²SCAN+rVV10": {"geometry": {"about": "A bond here is a distance within 0.4 Å of the sum of two covalent radii, or 0.3 Å with H.", "binding": "No atom of it is within bonding distance of the surface, and it has no ordinary hydrogen bond.", "pair_that_comes_nearest_to_a_bond_ang": {"adsorbate N to surface Se": 3.39}, "height_of_its_lowest_N_over_the_outermost_Se_ang": 2.81, "its_most_changed_bonds_free_and_adsorbed_ang": {"F–N": [[1.381, 1.382], [1.381, 1.382], [1.381, 1.382]]}, "largest_move_in_the_slab_but_for_H_ang": {"W": 0.01}, "shortest_distance_to_its_periodic_images_ang": 11.06}, "parts_of_the_energy_eV": {"straining_the_slab": 0.0, "straining_the_adsorbate": 0.0, "joining_the_two_in_those_shapes": -0.18}, "rVV10's_term_within_the_whole_eV": -0.14, "bader_charges_e": {"net_on_the_adsorbate's_atoms": -0.02}, "dipole_of_the_free_adsorbate_debye": 0.22, "shift_of_the_vacuum_level_on_adsorption_eV": 0.04, "vibrations": {"about": "Harmonic and unscaled. The slab is fixed. Modes against the surface are rough, and those under 100 cm⁻¹ aren't listed.", "free_per_cm": [1048, 856, 853, 647, 484, 484], "adsorbed_per_cm": [1034, 847, 847, 644, 482, 482], "change_of_zero_point_energy_on_adsorption_eV": 0.01}, "structure": {"about": "In Å, from the slab's nearest atom, with z along the outward normal.", "cell_ang": [[13.2, 0.0, 0.0], [-6.6, 11.431, 0.0], [0.0, 0.0, 20.0]], "adsorbate": ["N 1.65 0.94 2.81", "F 0.57 1.54 3.44", "F 1.65 -0.31 3.40", "F 2.72 1.55 3.44"], "nearest_atoms_of_the_slab": ["Se 0.00 0.00 0.00", "Se 3.31 0.00 0.00", "Se 1.65 2.86 0.00", "Se 1.65 -2.86 0.00", "Se -1.65 2.86 0.00", "Se 4.95 2.86 0.00", "W 1.65 0.95 -1.66", "Se -1.65 -2.86 0.00", "Se 4.95 -2.86 0.00", "Se -3.30 0.00 0.00"]}}, "orbital_levels_from_the_vacuum_eV": {"about": "A thin slab's edges differ from a thick crystal's, and may be those of either face. An empty level within 1.2 eV of the vacuum is left out.", "r²SCAN+rVV10": {"clean_slab_over_the_whole_zone": {"highest_filled": -5.35, "lowest_empty": -3.65}, "free_adsorbate": {"highest_filled": -9.03}, "clean_slab_on_the_mesh": {"highest_filled": -5.4, "lowest_empty": -3.58}, "with_the_adsorbate_on_the_mesh": {"highest_filled": -5.44, "lowest_empty": -3.62, "shares_of_those_on_the_adsorbate": [0.0, 0.0]}}, "HSE06": {"clean_slab_over_the_whole_zone": {"highest_filled": -5.48, "lowest_empty": -3.44}, "free_adsorbate": {"highest_filled": -10.1}, "clean_slab_on_the_mesh": {"highest_filled": -5.54, "lowest_empty": -3.36}, "with_the_adsorbate_on_the_mesh": {"highest_filled": -5.58, "lowest_empty": -3.41, "shares_of_those_on_the_adsorbate": [0.0, 0.0]}}}, "runs_below": "They are those on the slab with its adsorbate, and any that ran out of memory. The references' had like inputs, and are left out with their warnings. The first steps were stopped after six on purpose, which the DFT code can call a failure.", "run_times": ["relaxations with a learned potential, and not DFT (52 atoms): 24 s on one shared H100.", "search for poses with the learned potential PET-MAD-S 1.6.0 and D3 (52 atoms): 567 s on 16 vCPUs (AMD EPYC).", "r²SCAN+rVV10 first steps from several poses in the DFT code, 3 runs (52 atoms): 461 to 566 s each on 8 vCPUs (AMD EPYC, Intel Xeon).", "r²SCAN+rVV10 relaxation (52 atoms): 93 s on 8 vCPUs (Intel Xeon).", "r²SCAN+rVV10 forces at displaced structures, for vibrations, in the DFT code (52 atoms): 1,410 s on 8 vCPUs (Intel Xeon).", "r²SCAN+rVV10 single point, 2 runs (52 atoms): 562 to 640 s each on 8 vCPUs (AMD EPYC).", "rev-vdW-DF2 and RPBE single points (52 atoms): 105 s on 8 vCPUs (Intel Xeon).", "run in the DFT code that needed more memory, 2 runs: 873 to 4,199 s each on 8 vCPUs (AMD EPYC, Intel Xeon).", "HSE06 single point (52 atoms): 962 s on 16 vCPUs (Intel Xeon).", "ωB97M-V single point (52 atoms): 2,742 s on 16 vCPUs (Intel Xeon)."]}